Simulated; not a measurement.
{"formula": "Nb3SiS6", "space_group": "P6_322", "property": "electric field gradients and quadrupole couplings", "method": {"name": "r²SCAN", "program": "dft", "known_error": "In our tests on 74 crystals, 83 quadrupole couplings of various elements lay typically 10% from the measured ones, and within 25% four times in five, though small ones can be far off."}, "notes": ["The gradients are for atoms at rest. Vzz is the tensor's principal value of largest size. A coupling is the size of eQVzz/h, for the isotope's tabulated quadrupole moment Q (Stone, IAEA, INDC(NDS)-0833, 2021). A site's number counts its element's sites in the structure's order."], "caution": "Some of these results are doubtful; see the notes after them.", "values": {"sites": {"Nb1": {"Vzz_1e21_V_per_m2": -0.77, "asymmetry": 0.0, "Vzz_axis": "along c", "isotope": "93Nb", "quadrupole_coupling_size_MHz": 5.98, "highest_NQR_line_MHz": 0.997}, "Nb2": {"Vzz_1e21_V_per_m2": -3.23, "asymmetry": 0.0, "Vzz_axis": "along c", "isotope": "93Nb", "quadrupole_coupling_size_MHz": 25.0, "highest_NQR_line_MHz": 4.16}, "Si": {"Vzz_1e21_V_per_m2": 0.32, "asymmetry": 0.0}, "S": {"Vzz_1e21_V_per_m2": 6.1, "asymmetry": 0.01, "isotope": "33S", "quadrupole_coupling_size_MHz": 10.2, "highest_NQR_line_MHz": 5.12}}}, "structure": {"cell": {"a": 5.784, "c": 12.568}, "sites": [["Nb", "2a", 0, 0, 0], ["Nb", "4f", "1/3", "2/3", 0.5054], ["Si", "2c", "1/3", "2/3", 0.25], ["S", "12i", 0.0088, 0.339, 0.3747]], "relaxed_in": "r²SCAN", "starting_structure": "a guess, made by putting other elements into another crystal's structure, and relaxing or resizing it with learned potentials"}, "ground_state": {"method": "r²SCAN", "program": "dft", "energy_above_hull_meV_per_atom": 92, "magnetic_order": "none"}, "notes_on_the_results": {"notes": ["At Nb1, a coarser mesh of k-points changes the gradient by 11%.", "By Löwdin's projections, Nb1's d orbitals hold 4.22 electrons, and dxy + dx²−y² − (dxz + dyz)/2 − dz² is +0.10, with z along the axis of Vzz; Nb2's d orbitals hold 4.19 electrons, and dxy + dx²−y² − (dxz + dyz)/2 − dz² is +0.03, with z along the axis of Vzz. These counts move charge from anions to cations, so they compare only between sites with like neighbours, and to about 0.03 electron. A positive imbalance makes Vzz more positive, but uneven p orbitals, which aren't counted, often outweigh it.", "At Si and S, a coarser mesh of k-points may change the gradient by up to a quarter, or by 0.04 × 10²¹ V/m² where it is small."]}, "run_times": {"this_property": ["r²SCAN single point with electric field gradients, 2 runs (20 atoms): 12 s (324 k-points) and 17 s (605 k-points) on 16 vCPUs (AMD EPYC).", "r²SCAN single point (20 atoms, 324 k-points): 16 s on 16 vCPUs (AMD EPYC).", "Together these used 12 vCPU-minutes."]}}